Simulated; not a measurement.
{"formula": "Ni3RhIr", "space_group": "P-1", "property": "Bader charges", "method": {"name": "r²SCAN, with Bader's analysis of the density", "program": "our DFT code", "known_error": "In our tests on over 100 crystals, our DFT code's and VASP's mean charges of an element differed by 0.01 e in the median, and by about 0.3 e at most, in perchlorates, where our DFT code's match a calculation with all the electrons."}, "notes": ["A Bader charge is not an oxidation state: in a salt it's usually smaller, and in an alloy it also counts how the atoms share the space.", "Our own script averages the atoms' charges, and gives any maximum of the density on a bond between two like atoms of a non-metal or metalloid to those atoms.", "Electrons between the atoms, as in an electride, count as an atom's unless the density has a maximum there.", "The values leave out spin–orbit coupling.", "The remaining notes are on the crystal's structure and ground state.", "r²SCAN can give a metal moments that are too large, or that the real one lacks, and can choose the wrong order."], "structure": {"cell": {"a": 4.447, "b": 5.239, "c": 5.716, "alpha": 76.74, "beta": 75.43, "gamma": 72.91}, "sites": [["Ni", "2i", 0.0005, 0.2486, 0.4984], ["Ni", "2i", 0.1939, 0.0502, 0.1028], ["Ni", "2i", 0.1968, 0.5501, 0.1037], ["Rh", "2i", 0.3956, 0.3498, 0.7064], ["Ir", "2i", 0.3984, 0.8493, 0.7057]], "relaxed_in": "r²SCAN", "starting_structure": "a calculated one from the Alexandria database"}, "values": {"mean_charges_e": {"Ni": 0.19, "Rh": -0.16, "Ir": -0.41}, "mean_basin_volumes_Å3": {"Ni": 10.3, "Rh": 13.9, "Ir": 15.8}}, "ground_state": {"method": "r²SCAN", "program": "our DFT code", "energy_above_hull_meV_per_atom": 32, "magnetic_order": "ferromagnetic"}, "run_times": {"this_property": ["Our DFT code, r²SCAN single point with Bader charges (10 atoms, 704 k-points, spin-polarised): 2.4 min on 16 vCPUs (AMD EPYC)."]}}